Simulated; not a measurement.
{"material": "amorphous Hf₀.₈Er₀.₂O₁.₉ on GaN", "family": "amorphous insulators on GaN and silicon carbide", "design": {"channel": "GaN", "host": "Hf", "guest": "Er", "share": 0.2, "nitrogen": 0}, "what": "one periodic stack of amorphous Hf₀.₈Er₀.₂O₁.₉ and GaN(0001), with two interfaces", "formula": "Er8Ga120Hf32H18N120O85", "method": "Quenched from the melt with the learned potential PET-MAD, and partly relaxed in r²SCAN (our DFT code) with the channel's inner planes held. The barriers use this stack's line-up, HSE06 edges for the channel, and dielectric-dependent PBE0 edges for the vibrating glass. The channel is two mirrored halves, whose backs are capped with hydrogen and face each other across a gap.", "check_against_measurements": {"summary": "Barriers for holes were compared with 18 photoemission values from three groups, mostly of simple oxides on GaN. A change of insulator within one group's values was 0.63 eV off, against 1.03 eV for predicting no change, but among the metal oxides alone it was hardly better than predicting no change. Barriers for electrons failed the same check (1.6 eV off, no better than no change), and oxynitrides, the interface's own dipole and the other properties are unchecked.", "properties": {"barrier for holes": {"bar": "missed, with an error in a change of 0.63 eV, where 0.5 was allowed and predicting no change gives 1.03", "least_change_taken_as_resolved": "0.65 eV"}}, "failed": {"barrier for electrons": "an error in a change of 1.63 eV, against a bar of 0.50 and 1.60 for predicting no change"}}, "known_limit": "Against 12 measured cases on GaN and SiC, ten of this method's conduction edges were within about 0.8 eV, as often high as low. MgO's was about 3 eV too low, and that of an oxide of Al and Ti 1.5 eV too high. So a change in the barrier for electrons between insulators was no better than predicting none. Where our DFT code holds a lanthanide's 4f shell in the core, it uses pslibrary's PAW files with an added f projector. That projector was set by agreement with VASP, so a repeat in VASP isn't wholly independent.", "caveats": ["The learned potential treated Er as Y. DFT has Er with its 4f shell in the core, so the edges leave out any 4f levels.", "By our own rule, a cell is partly crystallised if its cations' strongest Bragg peak is over half a perfect crystal's. Glassy ones have 0.15 to 0.4 of it, and some lie between.", "The hybrid's gaps of these glasses can miss those of real films by about 2 eV either way. Silica's is 9.9 eV against a measured 8.9 (Afanas'ev and Stesmans, 2000), and MgO's barriers on GaN are 2.3 eV for holes and 0.1 for electrons, against a measured 1.2 and 2.8 (Supardan and colleagues, 2019)."], "against_photoemission": "This very pair wasn't compared. In the check's HfO₂ on GaN, the barrier for holes is 0.31 eV above the median of 2 series of measurements (whose values span 1.3 eV). This design may miss by another amount.", "quench_ps": 13.8, "partly_crystallised": false, "strongest_bragg_peak_of_the_cations": 0.38, "barriers_ev": {"electrons": 2.365, "holes": 0.718}, "r2scan_gap_at_one_k_point_ev": 2.282, "largest_force_left_ev_angstrom": 0.037, "structure_from_learned_potential": {"lattice_angstrom": [[9.567, 5.524, 0.0], [-9.567, 5.524, 0.0], [0.0, 0.0, 47.292]], "sites_fractional": [["Ga", 0.0011, 0.4956, 0.5937], ["Ga", 0.1708, 0.8303, 0.5917], ["Ga", 0.0001, 0.9943, 0.5915], ["Ga", 0.164, 0.3255, 0.5926], ["Ga", 0.3296, 0.6584, 0.5936], ["Ga", 0.3319, 0.1636, 0.5936], ["Ga", 0.5076, 0.4993, 0.5943], ["Ga", 0.6699, 0.8314, 0.5931], ["Ga", 0.4998, 0.9949, 0.5936], ["Ga", 0.6607, 0.3258, 0.5928], ["Ga", 0.8343, 0.663, 0.5925], ["Ga", 0.8316, 0.1643, 0.5926], ["N", 0.165, 0.6606, 0.5794], ["N", 0.3359, 0.9987, 0.5797], ["N", 0.1667, 0.1622, 0.5794], ["N", 0.3351, 0.494, 0.5811], ["N", 0.4977, 0.8267, 0.5807], ["N", 0.4978, 0.3294, 0.5796], ["N", 0.6704, 0.6672, 0.5791], ["N", 0.8359, 1.0, 0.5794], ["N", 0.6636, 0.161, 0.5792], ["N", 0.8318, 0.4929, 0.5807], ["N", 0.0024, 0.8289, 0.579], ["N", 0.9997, 0.3299, 0.5795], ["Ga", 0.1663, 0.6655, 0.5382], ["Ga", 0.3342, 0.0004, 0.5384], ["Ga", 0.1671, 0.1663, 0.5381], ["Ga", 0.3342, 0.4993, 0.539], ["Ga", 0.4997, 0.8326, 0.5388], ["Ga", 0.4996, 0.333, 0.5385], ["Ga", 0.667, 0.6668, 0.5383], ["Ga", 0.8336, 0.0001, 0.5382], ["Ga", 0.666, 0.1658, 0.5382], ["Ga", 0.8332, 0.4989, 0.5387], ["Ga", 0.0002, 0.8326, 0.538], ["Ga", 0.9998, 0.3329, 0.5383], ["N", 0.0, 0.5, 0.5248], ["N", 0.1667, 0.8333, 0.5248], ["N", 0.0, 0.0, 0.5248], ["N", 0.1667, 0.3333, 0.5248], ["N", 0.3333, 0.6667, 0.5248], ["N", 0.3333, 0.1667, 0.5248], ["N", 0.5, 0.5, 0.5248], ["N", 0.6667, 0.8333, 0.5248], ["N", 0.5, 0.0, 0.5248], ["N", 0.6667, 0.3333, 0.5248], ["N", 0.8333, 0.6667, 0.5248], ["N", 0.8333, 0.1667, 0.5248], ["Ga", 0.0, 0.5, 0.4835], ["Ga", 0.1667, 0.8333, 0.4835], ["Ga", 0.0, 0.0, 0.4835], ["Ga", 0.1667, 0.3333, 0.4835], ["Ga", 0.3333, 0.6667, 0.4835], ["Ga", 0.3333, 0.1667, 0.4835], ["Ga", 0.5, 0.5, 0.4835], ["Ga", 0.6667, 0.8333, 0.4835], ["Ga", 0.5, 0.0, 0.4835], ["Ga", 0.6667, 0.3333, 0.4835], ["Ga", 0.8333, 0.6667, 0.4835], ["Ga", 0.8333, 0.1667, 0.4835], ["N", 0.1667, 0.6667, 0.4699], ["N", 0.3333, 1.0, 0.4699], ["N", 0.1667, 0.1667, 0.4699], ["N", 0.3333, 0.5, 0.4699], ["N", 0.5, 0.8333, 0.4699], ["N", 0.5, 0.3333, 0.4699], ["N", 0.6667, 0.6667, 0.4699], ["N", 0.8333, 1.0, 0.4699], ["N", 0.6667, 0.1667, 0.4699], ["N", 0.8333, 0.5, 0.4699], ["N", 0.0, 0.8333, 0.4699], ["N", 1.0, 0.3333, 0.4699], ["Ga", 0.1667, 0.6667, 0.4285], ["Ga", 0.3333, 1.0, 0.4285], ["Ga", 0.1667, 0.1667, 0.4285], ["Ga", 0.3333, 0.5, 0.4285], ["Ga", 0.5, 0.8333, 0.4285], ["Ga", 0.5, 0.3333, 0.4285], ["Ga", 0.6667, 0.6667, 0.4285], ["Ga", 0.8333, 1.0, 0.4285], ["Ga", 0.6667, 0.1667, 0.4285], ["Ga", 0.8333, 0.5, 0.4285], ["Ga", 0.0, 0.8333, 0.4285], ["Ga", 1.0, 0.3333, 0.4285], ["N", 0.0, 0.5, 0.415], ["N", 0.1667, 0.8333, 0.415], ["N", 0.0, 0.0, 0.415], ["N", 0.1667, 0.3333, 0.415], ["N", 0.3333, 0.6667, 0.415], ["N", 0.3333, 0.1667, 0.415], ["N", 0.5, 0.5, 0.415], ["N", 0.6667, 0.8333, 0.415], ["N", 0.5, 0.0, 0.415], ["N", 0.6667, 0.3333, 0.415], ["N", 0.8333, 0.6667, 0.415], ["N", 0.8333, 0.1667, 0.415], ["Ga", 0.0, 0.5, 0.3736], ["Ga", 0.1667, 0.8333, 0.3736], ["Ga", 0.0, 0.0, 0.3736], ["Ga", 0.1667, 0.3333, 0.3736], ["Ga", 0.3333, 0.6667, 0.3736], ["Ga", 0.3333, 0.1667, 0.3736], ["Ga", 0.5, 0.5, 0.3736], ["Ga", 0.6667, 0.8333, 0.3736], ["Ga", 0.5, 0.0, 0.3736], ["Ga", 0.6667, 0.3333, 0.3736], ["Ga", 0.8333, 0.6667, 0.3736], ["Ga", 0.8333, 0.1667, 0.3736], ["N", 0.1667, 0.6667, 0.3601], ["N", 0.3333, 1.0, 0.3601], ["N", 0.1667, 0.1667, 0.3601], ["N", 0.3333, 0.5, 0.3601], ["N", 0.5, 0.8333, 0.3601], ["N", 0.5, 0.3333, 0.3601], ["N", 0.6667, 0.6667, 0.3601], ["N", 0.8333, 1.0, 0.3601], ["N", 0.6667, 0.1667, 0.3601], ["N", 0.8333, 0.5, 0.3601], ["N", 0.0, 0.8333, 0.3601], ["N", 1.0, 0.3333, 0.3601], ["H", 0.3333, 1.0, 0.3385], ["H", 0.1667, 0.1667, 0.3385], ["H", 0.3333, 0.5, 0.3385], ["H", 0.5, 0.8333, 0.3385], ["H", 0.6667, 0.6667, 0.3385], ["H", 0.6667, 0.1667, 0.3385], ["H", 0.8333, 0.5, 0.3385], ["H", 0.0, 0.8333, 0.3385], ["H", 1.0, 0.3333, 0.3385], ["Ga", 0.0009, 0.5039, 0.9983], ["Ga", 0.165, 0.8348, 0.9996], ["Ga", 0.0023, 0.0054, 0.0], ["Ga", 0.1665, 0.3381, 0.0012], ["Ga", 0.3335, 0.6693, 0.0007], ["Ga", 0.333, 0.1713, 0.0009], ["Ga", 0.5014, 0.5032, 0.9984], ["Ga", 0.6627, 0.8338, 0.9993], ["Ga", 0.4962, 0.9996, 0.9993], ["Ga", 0.6662, 0.3361, 0.9985], ["Ga", 0.832, 0.6664, 0.9995], ["Ga", 0.832, 0.1669, 0.0072], ["N", 0.1663, 0.6694, 0.0134], ["N", 0.3313, 0.0017, 0.0133], ["N", 0.1664, 0.1715, 0.0143], ["N", 0.3351, 0.5032, 0.0135], ["N", 0.4987, 0.8361, 0.0138], ["N", 0.5005, 0.3358, 0.0134], ["N", 0.668, 0.6707, 0.0131], ["N", 0.8318, 0.9994, 0.0139], ["N", 0.6637, 0.1668, 0.0127], ["N", 0.8345, 0.5005, 0.0132], ["N", 0.9988, 0.8358, 0.0127], ["N", 0.9978, 0.3366, 0.0137], ["Ga", 0.1667, 0.6672, 0.0547], ["Ga", 0.3327, 0.9999, 0.0547], ["Ga", 0.1669, 0.1672, 0.0552], ["Ga", 0.3348, 0.5009, 0.0548], ["Ga", 0.5, 0.8337, 0.0549], ["Ga", 0.5002, 0.3342, 0.0545], ["Ga", 0.6668, 0.6668, 0.0544], ["Ga", 0.833, 0.9979, 0.0556], ["Ga", 0.6642, 0.1669, 0.0553], ["Ga", 0.8337, 0.5001, 0.0544], ["Ga", 0.9998, 0.8332, 0.0545], ["Ga", 0.0015, 0.3358, 0.0557], ["N", 0.0, 0.5, 0.0685], ["N", 0.1667, 0.8333, 0.0685], ["N", 0.0, 0.0, 0.0685], ["N", 0.1667, 0.3333, 0.0685], ["N", 0.3333, 0.6667, 0.0685], ["N", 0.3333, 0.1667, 0.0685], ["N", 0.5, 0.5, 0.0685], ["N", 0.6667, 0.8333, 0.0685], ["N", 0.5, 0.0, 0.0685], ["N", 0.6667, 0.3333, 0.0685], ["N", 0.8333, 0.6667, 0.0685], ["N", 0.8333, 0.1667, 0.0685], ["Ga", 0.0, 0.5, 0.1098], ["Ga", 0.1667, 0.8333, 0.1098], ["Ga", 0.0, 0.0, 0.1098], ["Ga", 0.1667, 0.3333, 0.1098], ["Ga", 0.3333, 0.6667, 0.1098], ["Ga", 0.3333, 0.1667, 0.1098], ["Ga", 0.5, 0.5, 0.1098], ["Ga", 0.6667, 0.8333, 0.1098], ["Ga", 0.5, 0.0, 0.1098], ["Ga", 0.6667, 0.3333, 0.1098], ["Ga", 0.8333, 0.6667, 0.1098], ["Ga", 0.8333, 0.1667, 0.1098], ["N", 0.1667, 0.6667, 0.1234], ["N", 0.3333, 1.0, 0.1234], ["N", 0.1667, 0.1667, 0.1234], ["N", 0.3333, 0.5, 0.1234], ["N", 0.5, 0.8333, 0.1234], ["N", 0.5, 0.3333, 0.1234], ["N", 0.6667, 0.6667, 0.1234], ["N", 0.8333, 1.0, 0.1234], ["N", 0.6667, 0.1667, 0.1234], ["N", 0.8333, 0.5, 0.1234], ["N", 0.0, 0.8333, 0.1234], ["N", 1.0, 0.3333, 0.1234], ["Ga", 0.1667, 0.6667, 0.1648], ["Ga", 0.3333, 1.0, 0.1648], ["Ga", 0.1667, 0.1667, 0.1648], ["Ga", 0.3333, 0.5, 0.1648], ["Ga", 0.5, 0.8333, 0.1648], ["Ga", 0.5, 0.3333, 0.1648], ["Ga", 0.6667, 0.6667, 0.1648], ["Ga", 0.8333, 1.0, 0.1648], ["Ga", 0.6667, 0.1667, 0.1648], ["Ga", 0.8333, 0.5, 0.1648], ["Ga", 0.0, 0.8333, 0.1648], ["Ga", 1.0, 0.3333, 0.1648], ["N", 0.0, 0.5, 0.1783], ["N", 0.1667, 0.8333, 0.1783], ["N", 0.0, 0.0, 0.1783], ["N", 0.1667, 0.3333, 0.1783], ["N", 0.3333, 0.6667, 0.1783], ["N", 0.3333, 0.1667, 0.1783], ["N", 0.5, 0.5, 0.1783], ["N", 0.6667, 0.8333, 0.1783], ["N", 0.5, 0.0, 0.1783], ["N", 0.6667, 0.3333, 0.1783], ["N", 0.8333, 0.6667, 0.1783], ["N", 0.8333, 0.1667, 0.1783], ["Ga", 0.0, 0.5, 0.2197], ["Ga", 0.1667, 0.8333, 0.2197], ["Ga", 0.0, 0.0, 0.2197], ["Ga", 0.1667, 0.3333, 0.2197], ["Ga", 0.3333, 0.6667, 0.2197], ["Ga", 0.3333, 0.1667, 0.2197], ["Ga", 0.5, 0.5, 0.2197], ["Ga", 0.6667, 0.8333, 0.2197], ["Ga", 0.5, 0.0, 0.2197], ["Ga", 0.6667, 0.3333, 0.2197], ["Ga", 0.8333, 0.6667, 0.2197], ["Ga", 0.8333, 0.1667, 0.2197], ["N", 0.1667, 0.6667, 0.2332], ["N", 0.3333, 1.0, 0.2332], ["N", 0.1667, 0.1667, 0.2332], ["N", 0.3333, 0.5, 0.2332], ["N", 0.5, 0.8333, 0.2332], ["N", 0.5, 0.3333, 0.2332], ["N", 0.6667, 0.6667, 0.2332], ["N", 0.8333, 1.0, 0.2332], ["N", 0.6667, 0.1667, 0.2332], ["N", 0.8333, 0.5, 0.2332], ["N", 0.0, 0.8333, 0.2332], ["N", 1.0, 0.3333, 0.2332], ["H", 0.3333, 1.0, 0.2548], ["H", 0.1667, 0.1667, 0.2548], ["H", 0.3333, 0.5, 0.2548], ["H", 0.5, 0.8333, 0.2548], ["H", 0.6667, 0.6667, 0.2548], ["H", 0.6667, 0.1667, 0.2548], ["H", 0.8333, 0.5, 0.2548], ["H", 0.0, 0.8333, 0.2548], ["H", 1.0, 0.3333, 0.2548], ["O", 0.3088, 0.1572, 0.9619], ["Hf", 0.4937, 0.8395, 0.9343], ["Hf", 0.5816, 0.1703, 0.7215], ["O", 0.1203, 0.7535, 0.683], ["Er", 0.645, 0.8438, 0.8662], ["O", 0.3886, 0.3402, 0.8035], ["O", 0.2698, 0.6177, 0.6857], ["O", 0.4954, 0.9878, 0.6342], ["O", 0.528, 0.5334, 0.6886], ["O", 0.1844, 0.8261, 0.631], ["O", 0.8898, 0.6579, 0.7318], ["O", 0.1206, 0.6714, 0.8351], ["O", 0.8307, 0.5519, 0.9071], ["Hf", 0.5618, 0.5232, 0.8191], ["Er", 0.2678, 0.7438, 0.8718], ["O", 0.5097, 0.8382, 0.6756], ["Hf", 0.6882, 0.9923, 0.6568], ["O", 0.8531, 0.8971, 0.8802], ["Hf", 0.2255, 0.2848, 0.8328], ["Hf", 0.0707, 0.0241, 0.88], ["O", 0.8963, 0.0231, 0.7342], ["Hf", 0.1655, 0.1963, 0.9381], ["O", 0.4151, 0.4414, 0.8544], ["O", 0.6521, 0.9263, 0.9082], ["O", 0.5126, 0.6166, 0.792], ["O", 0.233, 0.6025, 0.7816], ["O", 0.1626, 0.0649, 0.795], ["Hf", 0.4928, 0.9758, 0.8243], ["O", 0.561, 0.1674, 0.8058], ["O", 0.0468, 0.2835, 0.7421], ["Er", 0.6717, 0.8883, 0.7609], ["Er", 0.3126, 0.4553, 0.7726], ["Hf", 0.8709, 0.8293, 0.7222], ["O", 0.9774, 0.8225, 0.9143], ["O", 0.5635, 0.5142, 0.6307], ["O", 0.3642, 0.893, 0.9112], ["O", 0.6919, 0.8603, 0.6312], ["O", 0.7077, 0.4983, 0.7975], ["O", 0.8706, 0.0471, 0.7882], ["Hf", 0.161, 0.9176, 0.8251], ["Hf", 0.3305, 0.7995, 0.7667], ["Hf", 0.023, 0.8213, 0.6546], ["O", 0.3743, 0.507, 0.7295], ["O", 0.8367, 0.6502, 0.9604], ["O", 0.0036, 0.0367, 0.9621], ["Hf", 0.4778, 0.6854, 0.7053], ["Hf", 0.8382, 0.7039, 0.8797], ["Er", 0.9906, 0.5417, 0.724], ["O", 0.9961, 0.7849, 0.8026], ["O", 0.3302, 0.9422, 0.8493], ["O", 0.474, 0.2483, 0.6932], ["O", 0.7836, 0.4737, 0.677], ["O", 0.3892, 0.0182, 0.7392], ["O", 0.5165, 0.8892, 0.7892], ["O", 0.5701, 0.2865, 0.7513], ["O", 0.4721, 0.9879, 0.9602], ["Hf", 0.4719, 0.1499, 0.6558], ["Hf", 0.075, 0.131, 0.6611], ["O", 0.3409, 0.6731, 0.9612], ["O", 0.5052, 0.3718, 0.9094], ["Hf", 0.311, 0.9984, 0.9377], ["O", 0.9834, 0.3713, 0.685], ["O", 0.0316, 0.8377, 0.8605], ["O", 0.0233, 0.1528, 0.8511], ["O", 0.1831, 0.4469, 0.8375], ["Hf", 0.8207, 0.34, 0.6567], ["O", 0.1574, 0.3504, 0.9624], ["Hf", 0.3686, 0.3475, 0.709], ["Hf", 0.06, 0.1173, 0.7642], ["Hf", 0.8686, 0.6584, 0.7766], ["Hf", 0.883, 0.1904, 0.718], ["O", 0.3077, 0.9271, 0.7954], ["O", 0.1185, 0.9994, 0.6819], ["O", 0.017, 0.9833, 0.6309], ["O", 0.0805, 0.9537, 0.738], ["O", 0.8087, 0.3243, 0.7304], ["O", 0.1783, 0.7503, 0.737], ["Hf", 0.4448, 0.4966, 0.8953], ["Hf", 0.2113, 0.9179, 0.7148], ["O", 0.6448, 0.2977, 0.6324], ["O", 0.1356, 0.2987, 0.6321], ["O", 0.6673, 0.3415, 0.9603], ["O", 0.6543, 0.657, 0.9046], ["O", 0.2911, 0.6337, 0.6325], ["O", 0.366, 0.9792, 0.6821], ["Hf", 0.6547, 0.4811, 0.9374], ["O", 0.0072, 0.1124, 0.9114], ["O", 0.2493, 0.384, 0.913], ["O", 0.8052, 0.1671, 0.6315], ["O", 0.681, 0.0678, 0.735], ["O", 0.8499, 0.763, 0.6801], ["O", 0.862, 0.6708, 0.6313], ["O", 0.1216, 0.6141, 0.9098], ["O", 0.6766, 0.7986, 0.715], ["Hf", 0.3144, 0.7959, 0.6607], ["O", 0.2785, 0.2434, 0.7459], ["O", 0.3911, 0.6555, 0.9079], ["O", 0.3312, 0.159, 0.6329], ["O", 0.1592, 0.8373, 0.9589], ["O", 0.6957, 0.6651, 0.8478], ["O", 0.0018, 0.4681, 0.6337], ["Er", 0.7435, 0.3257, 0.7812], ["O", 0.2123, 0.3131, 0.6829], ["Hf", 0.8907, 0.1516, 0.823], ["Hf", 0.205, 0.5251, 0.9349], ["Er", 0.8314, 0.9095, 0.9293], ["O", 0.6725, 0.1648, 0.6798], ["O", 0.892, 0.3285, 0.8149], ["Hf", 0.1579, 0.4594, 0.6583], ["O", 0.9512, 0.5246, 0.7732], ["O", 0.1177, 0.2791, 0.7958], ["O", 0.7896, 0.7758, 0.7622], ["O", 0.6556, 0.8559, 0.961], ["O", 0.6999, 0.0322, 0.8389], ["O", 0.8884, 0.0826, 0.6781], ["O", 0.5242, 0.5141, 0.9604], ["Er", 0.3827, 0.1531, 0.7786], ["Hf", 0.0859, 0.5134, 0.8125], ["O", 0.2207, 0.1088, 0.8495], ["Hf", 0.9959, 0.6646, 0.934], ["Hf", 0.6934, 0.5779, 0.6625], ["O", 0.4525, 0.7768, 0.7391], ["O", 0.2266, 0.0807, 0.9109], ["O", 0.4514, 0.7926, 0.8477], ["O", 0.0343, 0.5273, 0.9597]]}, "structure_after_r2scan": {"lattice_angstrom": [[9.567, 5.524, 0.0], [-9.567, 5.524, 0.0], [0.0, 0.0, 47.292]], "sites_fractional": [["Ga", 0.0007, 0.4961, 0.5939], ["Ga", 0.1698, 0.8306, 0.5923], ["Ga", 0.9997, 0.9948, 0.5922], ["Ga", 0.1629, 0.3257, 0.593], ["Ga", 0.3289, 0.6589, 0.5941], ["Ga", 0.3317, 0.1644, 0.594], ["Ga", 0.5064, 0.4995, 0.5946], ["Ga", 0.669, 0.8318, 0.5938], ["Ga", 0.4992, 0.9958, 0.5941], ["Ga", 0.6604, 0.3262, 0.5928], ["Ga", 0.8339, 0.6637, 0.5928], ["Ga", 0.8306, 0.1647, 0.593], ["N", 0.1647, 0.6613, 0.5795], ["N", 0.335, 0.999, 0.5799], ["N", 0.1661, 0.1625, 0.5797], ["N", 0.3338, 0.4943, 0.5813], ["N", 0.4972, 0.8273, 0.581], ["N", 0.4974, 0.33, 0.5796], ["N", 0.67, 0.6678, 0.5794], ["N", 0.8353, 0.0001, 0.5798], ["N", 0.663, 0.1612, 0.5792], ["N", 0.8317, 0.4938, 0.5807], ["N", 0.002, 0.8298, 0.5793], ["N", 0.9989, 0.3301, 0.5796], ["Ga", 0.1663, 0.6657, 0.5384], ["Ga", 0.3342, 0.0005, 0.5387], ["Ga", 0.1671, 0.1664, 0.5384], ["Ga", 0.3339, 0.4994, 0.5392], ["Ga", 0.4996, 0.8327, 0.5391], ["Ga", 0.4995, 0.333, 0.5386], ["Ga", 0.667, 0.667, 0.5385], ["Ga", 0.8336, 0.0002, 0.5385], ["Ga", 0.6658, 0.1657, 0.5383], ["Ga", 0.8333, 0.499, 0.5389], ["Ga", 0.0003, 0.8328, 0.5382], ["Ga", 0.9997, 0.333, 0.5385], ["N", 0.0, 0.5, 0.5248], ["N", 0.1667, 0.8333, 0.5248], ["N", 0.0, 0.0, 0.5248], ["N", 0.1667, 0.3333, 0.5248], ["N", 0.3333, 0.6667, 0.5248], ["N", 0.3333, 0.1667, 0.5248], ["N", 0.5, 0.5, 0.5248], ["N", 0.6667, 0.8333, 0.5248], ["N", 0.5, 0.0, 0.5248], ["N", 0.6667, 0.3333, 0.5248], ["N", 0.8333, 0.6667, 0.5248], ["N", 0.8333, 0.1667, 0.5248], ["Ga", 0.0, 0.5, 0.4835], ["Ga", 0.1667, 0.8333, 0.4835], ["Ga", 0.0, 0.0, 0.4835], ["Ga", 0.1667, 0.3333, 0.4835], ["Ga", 0.3333, 0.6667, 0.4835], ["Ga", 0.3333, 0.1667, 0.4835], ["Ga", 0.5, 0.5, 0.4835], ["Ga", 0.6667, 0.8333, 0.4835], ["Ga", 0.5, 0.0, 0.4835], ["Ga", 0.6667, 0.3333, 0.4835], ["Ga", 0.8333, 0.6667, 0.4835], ["Ga", 0.8333, 0.1667, 0.4835], ["N", 0.1667, 0.6667, 0.4699], ["N", 0.3333, 1.0, 0.4699], ["N", 0.1667, 0.1667, 0.4699], ["N", 0.3333, 0.5, 0.4699], ["N", 0.5, 0.8333, 0.4699], ["N", 0.5, 0.3333, 0.4699], ["N", 0.6667, 0.6667, 0.4699], ["N", 0.8333, 1.0, 0.4699], ["N", 0.6667, 0.1667, 0.4699], ["N", 0.8333, 0.5, 0.4699], ["N", 0.0, 0.8333, 0.4699], ["N", 1.0, 0.3333, 0.4699], ["Ga", 0.1667, 0.6667, 0.4285], ["Ga", 0.3333, 1.0, 0.4285], ["Ga", 0.1667, 0.1667, 0.4285], ["Ga", 0.3333, 0.5, 0.4285], ["Ga", 0.5, 0.8333, 0.4285], ["Ga", 0.5, 0.3333, 0.4285], ["Ga", 0.6667, 0.6667, 0.4285], ["Ga", 0.8333, 1.0, 0.4285], ["Ga", 0.6667, 0.1667, 0.4285], ["Ga", 0.8333, 0.5, 0.4285], ["Ga", 0.0, 0.8333, 0.4285], ["Ga", 1.0, 0.3333, 0.4285], ["N", 0.0, 0.5, 0.415], ["N", 0.1667, 0.8333, 0.415], ["N", 0.0, 0.0, 0.415], ["N", 0.1667, 0.3333, 0.415], ["N", 0.3333, 0.6667, 0.415], ["N", 0.3333, 0.1667, 0.415], ["N", 0.5, 0.5, 0.415], ["N", 0.6667, 0.8333, 0.415], ["N", 0.5, 0.0, 0.415], ["N", 0.6667, 0.3333, 0.415], ["N", 0.8333, 0.6667, 0.415], ["N", 0.8333, 0.1667, 0.415], ["Ga", 0.0, 0.5, 0.3736], ["Ga", 0.1667, 0.8333, 0.3736], ["Ga", 0.0, 0.0, 0.3736], ["Ga", 0.1667, 0.3333, 0.3736], ["Ga", 0.3333, 0.6667, 0.3736], ["Ga", 0.3333, 0.1667, 0.3736], ["Ga", 0.5, 0.5, 0.3736], ["Ga", 0.6667, 0.8333, 0.3736], ["Ga", 0.5, 0.0, 0.3736], ["Ga", 0.6667, 0.3333, 0.3736], ["Ga", 0.8333, 0.6667, 0.3736], ["Ga", 0.8333, 0.1667, 0.3736], ["N", 0.1667, 0.6667, 0.3601], ["N", 0.3333, 1.0, 0.3601], ["N", 0.1667, 0.1667, 0.3601], ["N", 0.3333, 0.5, 0.3601], ["N", 0.5, 0.8333, 0.3601], ["N", 0.5, 0.3333, 0.3601], ["N", 0.6667, 0.6667, 0.3601], ["N", 0.8333, 1.0, 0.3601], ["N", 0.6667, 0.1667, 0.3601], ["N", 0.8333, 0.5, 0.3601], ["N", 0.0, 0.8333, 0.3601], ["N", 1.0, 0.3333, 0.3601], ["H", 0.3333, 1.0, 0.3385], ["H", 0.1667, 0.1667, 0.3385], ["H", 0.3333, 0.5, 0.3385], ["H", 0.5, 0.8333, 0.3385], ["H", 0.6667, 0.6667, 0.3385], ["H", 0.6667, 0.1667, 0.3385], ["H", 0.8333, 0.5, 0.3385], ["H", 0.0, 0.8333, 0.3385], ["H", 1.0, 0.3333, 0.3385], ["Ga", 0.002, 0.5054, 0.998], ["Ga", 0.1662, 0.8363, 0.9991], ["Ga", 0.0029, 0.0069, 0.9996], ["Ga", 0.1677, 0.3394, 0.0009], ["Ga", 0.3346, 0.6705, 0.0003], ["Ga", 0.3341, 0.1726, 0.0008], ["Ga", 0.5027, 0.5045, 0.9986], ["Ga", 0.6642, 0.8354, 0.9989], ["Ga", 0.4975, 0.0008, 0.9992], ["Ga", 0.6671, 0.3379, 0.9982], ["Ga", 0.833, 0.6674, 0.9993], ["Ga", 0.8331, 0.1682, 0.0066], ["N", 0.1676, 0.671, 0.0132], ["N", 0.3323, 0.0027, 0.0132], ["N", 0.1673, 0.1727, 0.0142], ["N", 0.336, 0.5046, 0.0135], ["N", 0.5, 0.8371, 0.0136], ["N", 0.5016, 0.337, 0.0135], ["N", 0.6694, 0.6723, 0.0132], ["N", 0.8327, 0.0009, 0.0139], ["N", 0.6649, 0.1683, 0.0127], ["N", 0.8357, 0.5016, 0.0132], ["N", 0.0003, 0.8373, 0.0126], ["N", 0.999, 0.338, 0.0135], ["Ga", 0.1669, 0.6676, 0.0544], ["Ga", 0.3327, 0.9999, 0.0545], ["Ga", 0.1669, 0.1674, 0.055], ["Ga", 0.3348, 0.5011, 0.0546], ["Ga", 0.5001, 0.8337, 0.0546], ["Ga", 0.5003, 0.3343, 0.0544], ["Ga", 0.6671, 0.6672, 0.0543], ["Ga", 0.8331, 0.998, 0.0554], ["Ga", 0.6643, 0.1671, 0.055], ["Ga", 0.8338, 0.5002, 0.0542], ["Ga", 1.0, 0.8334, 0.0542], ["Ga", 0.0015, 0.336, 0.0554], ["N", 0.0, 0.5, 0.0685], ["N", 0.1667, 0.8333, 0.0685], ["N", 0.0, 0.0, 0.0685], ["N", 0.1667, 0.3333, 0.0685], ["N", 0.3333, 0.6667, 0.0685], ["N", 0.3333, 0.1667, 0.0685], ["N", 0.5, 0.5, 0.0685], ["N", 0.6667, 0.8333, 0.0685], ["N", 0.5, 0.0, 0.0685], ["N", 0.6667, 0.3333, 0.0685], ["N", 0.8333, 0.6667, 0.0685], ["N", 0.8333, 0.1667, 0.0685], ["Ga", 0.0, 0.5, 0.1098], ["Ga", 0.1667, 0.8333, 0.1098], ["Ga", 0.0, 0.0, 0.1098], ["Ga", 0.1667, 0.3333, 0.1098], ["Ga", 0.3333, 0.6667, 0.1098], ["Ga", 0.3333, 0.1667, 0.1098], ["Ga", 0.5, 0.5, 0.1098], ["Ga", 0.6667, 0.8333, 0.1098], ["Ga", 0.5, 0.0, 0.1098], ["Ga", 0.6667, 0.3333, 0.1098], ["Ga", 0.8333, 0.6667, 0.1098], ["Ga", 0.8333, 0.1667, 0.1098], ["N", 0.1667, 0.6667, 0.1234], ["N", 0.3333, 1.0, 0.1234], ["N", 0.1667, 0.1667, 0.1234], ["N", 0.3333, 0.5, 0.1234], ["N", 0.5, 0.8333, 0.1234], ["N", 0.5, 0.3333, 0.1234], ["N", 0.6667, 0.6667, 0.1234], ["N", 0.8333, 1.0, 0.1234], ["N", 0.6667, 0.1667, 0.1234], ["N", 0.8333, 0.5, 0.1234], ["N", 0.0, 0.8333, 0.1234], ["N", 1.0, 0.3333, 0.1234], ["Ga", 0.1667, 0.6667, 0.1648], ["Ga", 0.3333, 1.0, 0.1648], ["Ga", 0.1667, 0.1667, 0.1648], ["Ga", 0.3333, 0.5, 0.1648], ["Ga", 0.5, 0.8333, 0.1648], ["Ga", 0.5, 0.3333, 0.1648], ["Ga", 0.6667, 0.6667, 0.1648], ["Ga", 0.8333, 1.0, 0.1648], ["Ga", 0.6667, 0.1667, 0.1648], ["Ga", 0.8333, 0.5, 0.1648], ["Ga", 0.0, 0.8333, 0.1648], ["Ga", 1.0, 0.3333, 0.1648], ["N", 0.0, 0.5, 0.1783], ["N", 0.1667, 0.8333, 0.1783], ["N", 0.0, 0.0, 0.1783], ["N", 0.1667, 0.3333, 0.1783], ["N", 0.3333, 0.6667, 0.1783], ["N", 0.3333, 0.1667, 0.1783], ["N", 0.5, 0.5, 0.1783], ["N", 0.6667, 0.8333, 0.1783], ["N", 0.5, 0.0, 0.1783], ["N", 0.6667, 0.3333, 0.1783], ["N", 0.8333, 0.6667, 0.1783], ["N", 0.8333, 0.1667, 0.1783], ["Ga", 0.0, 0.5, 0.2197], ["Ga", 0.1667, 0.8333, 0.2197], ["Ga", 0.0, 0.0, 0.2197], ["Ga", 0.1667, 0.3333, 0.2197], ["Ga", 0.3333, 0.6667, 0.2197], ["Ga", 0.3333, 0.1667, 0.2197], ["Ga", 0.5, 0.5, 0.2197], ["Ga", 0.6667, 0.8333, 0.2197], ["Ga", 0.5, 0.0, 0.2197], ["Ga", 0.6667, 0.3333, 0.2197], ["Ga", 0.8333, 0.6667, 0.2197], ["Ga", 0.8333, 0.1667, 0.2197], ["N", 0.1667, 0.6667, 0.2332], ["N", 0.3333, 1.0, 0.2332], ["N", 0.1667, 0.1667, 0.2332], ["N", 0.3333, 0.5, 0.2332], ["N", 0.5, 0.8333, 0.2332], ["N", 0.5, 0.3333, 0.2332], ["N", 0.6667, 0.6667, 0.2332], ["N", 0.8333, 1.0, 0.2332], ["N", 0.6667, 0.1667, 0.2332], ["N", 0.8333, 0.5, 0.2332], ["N", 0.0, 0.8333, 0.2332], ["N", 1.0, 0.3333, 0.2332], ["H", 0.3333, 1.0, 0.2548], ["H", 0.1667, 0.1667, 0.2548], ["H", 0.3333, 0.5, 0.2548], ["H", 0.5, 0.8333, 0.2548], ["H", 0.6667, 0.6667, 0.2548], ["H", 0.6667, 0.1667, 0.2548], ["H", 0.8333, 0.5, 0.2548], ["H", 0.0, 0.8333, 0.2548], ["H", 1.0, 0.3333, 0.2548], ["O", 0.31, 0.1592, 0.9621], ["Hf", 0.4967, 0.8421, 0.9337], ["Hf", 0.5897, 0.1862, 0.7221], ["O", 0.1191, 0.756, 0.6839], ["Er", 0.6544, 0.8568, 0.8651], ["O", 0.3983, 0.3476, 0.8022], ["O", 0.2687, 0.6197, 0.6864], ["O", 0.495, 0.9907, 0.6344], ["O", 0.5295, 0.5404, 0.689], ["O", 0.1809, 0.8262, 0.6314], ["O", 0.9028, 0.6728, 0.7317], ["O", 0.1268, 0.6695, 0.8368], ["O", 0.8329, 0.5543, 0.907], ["Hf", 0.5648, 0.529, 0.8194], ["Er", 0.2766, 0.7529, 0.872], ["O", 0.5068, 0.8423, 0.6761], ["Hf", 0.687, 0.9945, 0.6576], ["O", 0.8538, 0.8994, 0.8811], ["Hf", 0.2294, 0.2781, 0.8308], ["Hf", 0.0709, 0.0272, 0.88], ["O", 0.9015, 0.0327, 0.7337], ["Hf", 0.1674, 0.1992, 0.9378], ["O", 0.4167, 0.4382, 0.8537], ["O", 0.6545, 0.9271, 0.9076], ["O", 0.5136, 0.6221, 0.7929], ["O", 0.2413, 0.6079, 0.7826], ["O", 0.1748, 0.0876, 0.7977], ["Hf", 0.5006, 0.9861, 0.8241], ["O", 0.5661, 0.1773, 0.8054], ["O", 0.0506, 0.2924, 0.7418], ["Er", 0.6793, 0.9022, 0.7596], ["Er", 0.3205, 0.4629, 0.7729], ["Hf", 0.8748, 0.839, 0.7219], ["O", 0.976, 0.8243, 0.9146], ["O", 0.5573, 0.5142, 0.6311], ["O", 0.3688, 0.8982, 0.911], ["O", 0.6896, 0.8617, 0.6318], ["O", 0.7187, 0.5134, 0.7984], ["O", 0.8737, 0.0552, 0.7873], ["Hf", 0.1692, 0.9302, 0.8256], ["Hf", 0.3368, 0.8037, 0.7679], ["Hf", 0.0213, 0.8225, 0.6555], ["O", 0.3779, 0.5137, 0.7302], ["O", 0.839, 0.6506, 0.9606], ["O", 0.0027, 0.0394, 0.9618], ["Hf", 0.4809, 0.6927, 0.7059], ["Hf", 0.8387, 0.7074, 0.8801], ["Er", 0.9976, 0.552, 0.7257], ["O", 0.0073, 0.7993, 0.8021], ["O", 0.3353, 0.9464, 0.8492], ["O", 0.4756, 0.2539, 0.6935], ["O", 0.7771, 0.4728, 0.6767], ["O", 0.3946, 0.0329, 0.739], ["O", 0.526, 0.8998, 0.7893], ["O", 0.5754, 0.2995, 0.7523], ["O", 0.4741, 0.9895, 0.9603], ["Hf", 0.4728, 0.1527, 0.6563], ["Hf", 0.0744, 0.1331, 0.6617], ["O", 0.3429, 0.6757, 0.961], ["O", 0.5039, 0.3746, 0.9093], ["Hf", 0.3148, 0.0024, 0.9376], ["O", 0.9824, 0.3747, 0.6852], ["O", 0.0324, 0.8426, 0.8601], ["O", 0.0231, 0.1454, 0.8491], ["O", 0.1802, 0.4372, 0.8376], ["Hf", 0.8207, 0.3434, 0.6567], ["O", 0.1607, 0.3537, 0.9623], ["Hf", 0.3713, 0.3554, 0.7092], ["Hf", 0.0655, 0.129, 0.7634], ["Hf", 0.8778, 0.6726, 0.7764], ["Hf", 0.8868, 0.2002, 0.7179], ["O", 0.3139, 0.9373, 0.7953], ["O", 0.1111, 0.9989, 0.6834], ["O", 0.0169, 0.9853, 0.6315], ["O", 0.0865, 0.963, 0.7399], ["O", 0.8119, 0.3348, 0.7308], ["O", 0.1866, 0.7581, 0.738], ["Hf", 0.4473, 0.5003, 0.8942], ["Hf", 0.214, 0.9241, 0.7161], ["O", 0.6449, 0.3001, 0.6321], ["O", 0.1341, 0.3002, 0.6324], ["O", 0.6665, 0.3437, 0.9601], ["O", 0.6569, 0.6573, 0.906], ["O", 0.2908, 0.6357, 0.6329], ["O", 0.3612, 0.982, 0.6819], ["Hf", 0.655, 0.4849, 0.937], ["O", 0.0082, 0.1164, 0.9113], ["O", 0.2533, 0.3878, 0.9128], ["O", 0.8034, 0.168, 0.6317], ["O", 0.6851, 0.0774, 0.735], ["O", 0.847, 0.7636, 0.6803], ["O", 0.8606, 0.6736, 0.6315], ["O", 0.1273, 0.6225, 0.9096], ["O", 0.6809, 0.81, 0.7145], ["Hf", 0.3108, 0.7971, 0.6614], ["O", 0.2828, 0.2512, 0.7462], ["O", 0.3923, 0.6583, 0.9079], ["O", 0.3319, 0.1608, 0.6332], ["O", 0.1622, 0.8406, 0.9587], ["O", 0.692, 0.6729, 0.8491], ["O", 0.0011, 0.4702, 0.6337], ["Er", 0.748, 0.342, 0.7819], ["O", 0.2136, 0.3168, 0.6831], ["Hf", 0.8966, 0.1607, 0.8219], ["Hf", 0.2077, 0.5286, 0.9342], ["Er", 0.8332, 0.9138, 0.9288], ["O", 0.6713, 0.1687, 0.6798], ["O", 0.8944, 0.3362, 0.814], ["Hf", 0.1583, 0.4614, 0.6591], ["O", 0.9562, 0.5355, 0.7726], ["O", 0.1234, 0.2896, 0.7943], ["O", 0.7924, 0.7844, 0.7615], ["O", 0.6599, 0.8604, 0.9607], ["O", 0.7073, 0.0414, 0.8387], ["O", 0.8884, 0.087, 0.6782], ["O", 0.5264, 0.5164, 0.9609], ["Er", 0.3885, 0.1613, 0.7782], ["Hf", 0.0927, 0.5148, 0.8134], ["O", 0.2298, 0.1146, 0.8514], ["Hf", 0.9976, 0.6665, 0.9336], ["Hf", 0.6915, 0.5805, 0.6623], ["O", 0.4588, 0.7841, 0.7399], ["O", 0.2253, 0.0806, 0.9113], ["O", 0.4585, 0.8014, 0.8482], ["O", 0.036, 0.5293, 0.9596]]}, "definitions": "The barrier for holes is the channel's valence edge less the insulator's, and that for electrons is the insulator's conduction edge less the channel's. By our own rule, the glass's valence edge passes over one filled level for every 20 anions, which in oxides usually puts it 0.2 to 0.7 eV under the highest, and with nitrogen can put it further. Its conduction edge passes over up to as many empty levels that are spread over fewer than ten atoms.", "run_times": ["r²SCAN and HSE06 on the channel's crystal in our DFT code (4 atoms): 11 s on 16 vCPUs (Intel Xeon).", "melt, quench and vibrations of the glass with PET-MAD, 6 runs (87 atoms): 873 to 2,507 s each on 4 vCPUs (AMD EPYC, Intel Xeon).", "r²SCAN relaxation of the glass in our DFT code, 6 runs (87 atoms): 126 to 917 s each on 16 vCPUs (AMD EPYC, Intel Xeon).", "levels of the glass in our DFT code, once with HSE06 and twice with dielectric-dependent PBE0, 6 runs (87 atoms): 383 to 683 s each on 16 vCPUs (Intel Xeon).", "melt and quench of the insulator on the channel with PET-MAD, 10 runs (293 atoms): 620 to 1,708 s each on 16 vCPUs (AMD EPYC, Intel Xeon).", "r²SCAN relaxation of the stack in our DFT code, 10 runs (383 atoms): 606 to 1,293 s each on 16 vCPUs (Intel Xeon)."]}